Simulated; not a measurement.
{"formula": "TiSi", "space_group": "Cmcm", "property": "dilute substitutional solute", "of": {"solute": "P"}, "method": {"name": "r²SCAN supercell, relaxed in a fixed cell and corrected for its strain", "program": "dft", "known_error": "In pure non-magnetic metals, plain r²SCAN missed 22 measured heats of solution by 0.13 eV on average and up to 0.5, 32 changes of volume by 0.6 Å³ and up to 3.8, with transition metals' the worst, and 18 bindings with a vacancy by 0.07 eV and up to 0.2, and all three heats at saturation were 0.3 to 0.7 eV too high; no compound was checked."}, "notes": ["One atom of P took the place of one of Si or Ti in a supercell of 48 atoms that repeats every 9.4 Å, and the atoms were relaxed in the fixed cell. Each of two unlike sites was calculated."], "structure": {"cell": {"a": 3.509, "b": 9.358, "c": 3.593}, "sites": [["Ti", "4c", 0, 0.144, 0.25], ["Si", "4c", 0, 0.4171, 0.25]], "relaxed_in": "r²SCAN", "starting_structure": "a calculated one from the Alexandria database"}, "values": {"replaces": "Si", "heat_of_solution_from_its_element_eV": -0.99, "chemical_potential_of_the_replaced_atom_for_that_heat_from_its_element_eV": -0.54, "heat_of_solution_at_saturation_eV": 0.6, "change_of_volume_Å3_per_solute_atom": -2.4}, "ground_state": {"method": "r²SCAN", "program": "dft", "energy_above_hull_meV_per_atom": 0, "magnetic_order": "none"}, "notes_on_the_results": {"notes": ["Its heat of solution on Si is −0.99 eV, counted from black P (space group Cmce; measured enthalpies usually start from red P or else from white P, which lies higher), so dissolving it gives off heat. That is for the growth of the host that favours the solute most, with a chemical potential, counted from the element at 0 K, of −0.54 eV for Si, in equilibrium with solid Ti₅Si₄ from the Materials Project. The heat would be 2.09 eV on Ti, in the growth that favours each. So those differences needn't be site preferences. The P prefers the site of Si to that of Ti by 3.55 eV where the host is grown poorest in Si, and the site of Si to that of Ti by 2.59 eV where it is poorest in Ti. At saturation the heat on Si is 0.60 eV, with chemical potentials, counted from the elements at 0 K, of −1.10 eV for P and −0.06 eV for Si, in equilibrium with solid TiP from the Materials Project. The higher the heat at saturation, the less dissolves.", "With the P on Si, relaxing moves the nearest atoms: 2 Si by 0.02 Å outwards; 7 Ti by 0.04 Å inwards. The P stays on the site, and as nearest neighbours has 2 Si at 2.40 Å and 7 Ti at 2.52 to 2.72 Å. By the cell's stress and the host's bulk modulus, each atom of P would shrink the crystal by 2.4 Å³, or 16% of a mean atom's volume. This state has no moments, and no run started with one on the solute.", "On Ti the P would change the volume by +4.7 Å³, ends 0.73 Å off the site, and has 1 Si at 2.14 Å.", "No site between the atoms was calculated. Each cell was relaxed again after the P had been pushed 0.3 Å off its place, so that no symmetry could hold it. That gained no more than 0.02 eV. A lower form may still have been missed. Zero-point motion and the entropy of vibrations are left out."]}, "run_times": {"this_property": ["Choice of a supercell: 2 s on 16 vCPUs (AMD EPYC).", "r²SCAN single point, 3 runs (4 atoms, 2,304 k-points): 9 to 10 s each on 4 vCPUs (AMD EPYC), summing to 28 s.", "r²SCAN single point, 4 runs (48 atoms): from 33 s (3×3×3 k-mesh, spin-polarised) to 64 s (192 k-points) on 16 vCPUs (AMD EPYC), summing to 3.0 min.", "r²SCAN relaxation in a fixed cell, 6 runs (48 atoms, 3×3×3 k-mesh): from 20 s (4 steps) to 37 s (5 steps) on 16 vCPUs (AMD EPYC), summing to 2.9 min.", "Together these used 97 vCPU-minutes.", "Its runs, timed or not, include those on the perfect crystal, but not any shared ones behind its elements' energies and its competing phases."]}}